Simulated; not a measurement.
{"formula": "Ga2Se5", "space_group": "C2/m", "property": "infrared spectrum", "method": {"name": "r²SCAN+rVV10, from the harmonic vibrations at Γ and the Born charges, with the response to a field in r²SCAN", "program": "dft", "known_error": "In our tests of r²SCAN on 200 measured infrared and Raman lines of 41 crystals, half of the frequencies were within 1.6% and nine in ten within 7%, soft ones worst, but no intensity was compared with a measurement."}, "notes": ["By symmetry, the optical modes are 6Ag + 3Bg, seen in Raman spectra alone; and 3Au + 6Bu, seen in infrared spectra alone.", "Only a few kinds of bond are examined in naming a mode's motion, so it may also stretch others.", "The lines are at their harmonic, transverse frequencies, and a negative one is imaginary. Stability away from Γ wasn't calculated. Intensities are areas, averaged over directions and for a mole of the formula as it's written. A relative one has the largest as 100, and is null where symmetry forbids the line. Brackets give the direction of the field that is absorbed. Only the main shares of the kinetic energy are given.", "The remaining notes are on the crystal's structure and ground state.", "The gap in r²SCAN+rVV10 is typically 20 to 30% too narrow, by our tests."], "caution": "Some of these results are doubtful; see the notes after them.", "values": {"infrared_active_lines": 9, "strongest_line_cm-1": null, "as_calculated_for_the_unstable_structure": {"strongest_line_cm-1": null, "its_intensity_km_per_mol": null, "total_intensity_km_per_mol": 2247, "highest_polar_longitudinal_frequency_cm-1": 306, "lines": [{"frequency_cm-1": -67, "symmetry": "Au (∥ b)", "relative_intensity": 100, "raman_active": false, "kinetic_energy": "Se 100%"}, {"frequency_cm-1": 59, "symmetry": "Bu (⊥ b)", "relative_intensity": 0, "raman_active": false, "kinetic_energy": "Se 82%, Ga 18%"}, {"frequency_cm-1": 64, "symmetry": "Au (∥ b)", "relative_intensity": 5, "raman_active": false, "kinetic_energy": "Se 76%, Ga 24%"}, {"frequency_cm-1": 68, "symmetry": "Ag", "relative_intensity": null, "raman_active": true, "kinetic_energy": "Se 62%, Ga 38%"}, {"frequency_cm-1": 91, "symmetry": "Bg", "relative_intensity": null, "raman_active": true, "kinetic_energy": "Ga 54%, Se 46%"}, {"frequency_cm-1": 114, "symmetry": "Ag", "relative_intensity": null, "raman_active": true, "kinetic_energy": "Se 55%, Ga 45%"}, {"frequency_cm-1": 135, "symmetry": "Bu (⊥ b)", "relative_intensity": 2, "raman_active": false, "kinetic_energy": "Se 94%"}, {"frequency_cm-1": 143, "symmetry": "Bg", "relative_intensity": null, "raman_active": true, "kinetic_energy": "Se 100%"}, {"frequency_cm-1": 162, "symmetry": "Ag", "relative_intensity": null, "raman_active": true, "kinetic_energy": "Se 97%"}, {"frequency_cm-1": 164, "symmetry": "Bu (⊥ b)", "relative_intensity": 12, "raman_active": false, "kinetic_energy": "Se 82%, Ga 18%"}, {"frequency_cm-1": 188, "symmetry": "Ag", "relative_intensity": null, "raman_active": true, "kinetic_energy": "Se 60%, Ga 40%", "motion": "stretches Ga–Se"}, {"frequency_cm-1": 194, "symmetry": "Bu (⊥ b)", "relative_intensity": 9, "raman_active": false, "kinetic_energy": "Se 100%"}, {"frequency_cm-1": 199, "symmetry": "Ag", "relative_intensity": null, "raman_active": true, "kinetic_energy": "Se 95%", "motion": "stretches Ga–Se"}, {"frequency_cm-1": 202, "symmetry": "Au (∥ b)", "relative_intensity": 26, "raman_active": false, "kinetic_energy": "Ga 50%, Se 50%", "motion": "stretches Ga–Se"}, {"frequency_cm-1": 207, "symmetry": "Bg", "relative_intensity": null, "raman_active": true, "kinetic_energy": "Se 54%, Ga 46%", "motion": "stretches Ga–Se"}, {"frequency_cm-1": 249, "symmetry": "Bu (⊥ b)", "relative_intensity": 7, "raman_active": false, "kinetic_energy": "Se 50%, Ga 50%", "motion": "stretches Ga–Se"}, {"frequency_cm-1": 290, "symmetry": "Bu (⊥ b)", "relative_intensity": 15, "raman_active": false, "kinetic_energy": "Ga 56%, Se 44%", "motion": "stretches Ga–Se"}, {"frequency_cm-1": 310, "symmetry": "Ag", "relative_intensity": null, "raman_active": true, "kinetic_energy": "Ga 68%, Se 32%", "motion": "stretches Ga–Se"}]}}, "structure": {"cell": {"a": 12.459, "b": 3.781, "c": 9.109, "beta": 125.78}, "sites": [["Ga", "4i", 0.3789, 0, 0.6026], ["Se", "2a", 0, 0, 0], ["Se", "4i", 0.1797, 0, 0.6031], ["Se", "4i", 0.4145, 0, 0.115]], "relaxed_in": "r²SCAN+rVV10", "starting_structure": "a calculated one from the Open Quantum Materials Database"}, "ground_state": {"method": "r²SCAN+rVV10", "program": "dft", "energy_above_hull_meV_per_atom": 33, "magnetic_order": "none"}, "notes_on_the_results": {"notes": ["The mode at 67i cm⁻¹ would give the strongest line if its frequency were real. No line or strength counts as a value, since the structure is unstable.", "The Born charges, as means over directions and each element's atoms, are 2.40 for Ga and −0.96 for Se. A line's dipole needn't follow from the mean Born charges, since their principal values run from 1.25 to 3.04 for Ga and from −4.39 to 8.02 for Se.", "An imaginary frequency means that in r²SCAN+rVV10 the crystal would distort along that vibration. Moving the atoms along the vibration at 67i cm⁻¹ would lower the space group to C2.", "The remaining notes are on the crystal's structure and ground state.", "An estimate puts this formula's other structure higher. It rests on a stored DFT result in the DFT code's r²SCAN+D4, shifted by a fit to the scale of the DFT code's r²SCAN+rVV10. Only the shift depends on a structure that a learned potential relaxed."]}, "run_times": {"this_property": ["r²SCAN+rVV10 finite-difference Γ-point phonons with their ground state (7 atoms, 108 k-points): 52 s on 16 vCPUs (AMD EPYC).", "r²SCAN DFPT permittivity and Born charges with their ground state (7 atoms, 108 k-points, further k-points of its own for the field's response): 2.9 min on 16 vCPUs (Intel Xeon).", "Together these used 61 vCPU-minutes."]}}